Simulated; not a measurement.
{"formula": "LaEuPt2", "space_group": "Amm2", "property": "plasma frequency and Fermi velocity", "method": {"name": "r²SCAN", "program": "The DFT code and BoltzTraP2 26.3.1", "known_error": "In our tests on 28 metals, its plasma frequencies missed the measured ones by 13% in the median and were mostly too high, most of all in the magnets Fe and FeSn, at 1.7 and 2.6 times the measured."}, "notes": ["BoltzTraP2 interpolated the bands from 342 irreducible k-points. The sums over the Fermi surface are at 300 K, without spin–orbit coupling. The plasma frequency is Drude's, unscreened. All electrons are taken to have one mean free path λ, which isn't calculated. Correlations that make electrons heavier are left out.", "These are the figures of the magnetic order that is given, and can change much with that order.", "The remaining notes are on the crystal's structure and ground state.", "r²SCAN puts Eu's filled 4f levels too high, which narrows the gap of a compound of divalent Eu or closes it, and its volume can be 5% too small. It also binds trivalent Eu too weakly, by about 0.6 eV for each Eu atom beyond its usual error, in our test against measurement.", "r²SCAN can choose the wrong magnetic order in a metal."], "caution": "The crystal's structure or ground state is in some doubt; see the notes after the results.", "values": {"plasma_frequency_eV": 3.84, "rms_fermi_velocity_1e5_m_per_s": 4.47, "resistivity_times_mean_free_path_1e-16_ohm_m2": 16.4, "lowest_plasma_frequency_eV": 3.5, "highest_plasma_frequency_eV": 4.01, "resistivity_times_mean_free_path_along_best_axis_1e-16_ohm_m2": 14.7, "resistivity_times_mean_free_path_along_worst_axis_1e-16_ohm_m2": 20.6, "spin_polarisation_of_current_percent": -26}, "structure": {"cell": {"a": 4.447, "b": 4.02, "c": 11.084}, "sites": [["La", "2a", 0, 0, 0], ["Eu", "2b", 0.5, 0, 0.2756], ["Pt", "2a", 0, 0, 0.7252], ["Pt", "2b", 0.5, 0, 0.552]], "relaxed_in": "r²SCAN", "starting_structure": "a calculated one from the Open Quantum Materials Database"}, "ground_state": {"method": "r²SCAN", "program": "dft", "energy_above_hull_meV_per_atom": 0, "magnetic_order": "ferromagnetic"}, "notes_on_the_results": {"notes": ["The plasma frequency is 4.01 eV along b, 4.00 along a and 3.50 along c, with a root mean square of 3.84.", "The resistivity times λ is 14.7 × 10⁻¹⁶ Ω m² along b, 15.0 along a and 20.6 along c, with a harmonic mean of 16.4.", "The mean plasma frequency is 2.34 eV for the majority spin and 3.05 eV for the minority spin, which add in squares. In these sums the two spins have 0.46 and 0.24 states per eV and atom, with root-mean-square velocities of 3.35 and 6.09 × 10⁵ m/s. With one relaxation time, the current's spin polarisation is 26%, in favour of the minority spin.", "The remaining notes are on the crystal's structure and ground state.", "Spin–orbit coupling takes the ground state's density of states at the Fermi level from 0.72 to 0.87 per eV per atom. So large a change may come from a sharp peak, and is then unreliable."]}, "run_times": {"this_property": ["r²SCAN single point with band energies, 3 runs (4 atoms, 2,304 k-points, spin-polarised): from 32 s (bands at 136 k-points) to 49 s (bands at 342 k-points) on 16 vCPUs (Intel Xeon), summing to 2.1 min.", "BoltzTraP2, band interpolation and Boltzmann transport, 2 runs (4 atoms, 13 bands): 20 s (342 irreducible k-points) and 21 s (136 irreducible k-points) on 4 vCPUs (AMD EPYC).", "Together these used 36 vCPU-minutes."]}}